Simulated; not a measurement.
{"formula": "K2SnSb2Se6", "space_group": "P-3", "property": "Mössbauer parameters", "of": {"nucleus": "119Sn"}, "method": {"name": "r²SCAN+rVV10", "program": "dft", "known_error": "In our tests its isomer shifts missed 27 measured ones by 0.12 mm/s on average, and its splittings were typically a quarter off, and too large for tin(II)."}, "notes": ["The parameters are for atoms at rest. Velocities are for the γ ray of 23.87 keV. The splitting has the sign of eQVzz, for the excited level's tabulated quadrupole moment Q of −132 mb (Stone, IAEA, INDC(NDS)-0833, 2021).", "The isomer shift is against CaSnO₃ or SnO₂, from the density at the nucleus by a straight line that is fitted to the measured shifts of 27 sites. How well it ranks similar crystals hasn't been tested.", "Spin–orbit coupling is left out, which can move the gradients at and beside Sn and Sb. In our tests it moved some heavy elements' by next to nothing, and Bi's in Bi₂Se₃ by over half.", "The remaining notes are on the crystal's structure and ground state.", "Without spin–orbit coupling, a narrow gap in r²SCAN+rVV10 of a compound of Sb, Te, Hg or Tl can be too wide as well as too narrow."], "structure": {"cell": {"a": 7.176, "c": 7.472}, "sites": [["K", "2d", "1/3", "2/3", 0.429], ["Sn", "1a", 0, 0, 0], ["Sb", "2d", "1/3", "2/3", 0.962], ["Se", "6g", 0.0807, 0.3283, 0.7748]], "relaxed_in": "r²SCAN+rVV10", "starting_structure": "a calculated one, made by putting other elements into a structure from the Materials Project or the Crystallography Open Database and relaxing it with the learned potential PET-OMat"}, "values": {"sites": {"Sn": {"isomer_shift_mm_per_s": 1.41, "quadrupole_splitting_mm_per_s": 0.09, "Vzz_1e21_V_per_m2": -1.06, "asymmetry": 0, "Vzz_axis": "along c"}}}, "ground_state": {"method": "r²SCAN+rVV10", "program": "dft", "energy_above_hull_meV_per_atom": 8, "magnetic_order": "none"}, "notes_on_the_results": {"notes": ["By Löwdin's projections, Sn's valence shell holds 1.26 s and 2.03 p electrons, of which the p orbital along the axis of Vzz holds 0.68 electrons, and the two across it 0.68 each on average. These counts move charge from anions to cations, so they compare only between sites with like neighbours, and to about 0.03 electron. In our tests an imbalance of under 0.2 electron followed the gradient poorly. In a few test crystals an s electron was worth about +3.6 mm/s of shift, and a p electron −0.4."]}, "run_times": {"this_property": ["r²SCAN+rVV10 single point with electric field gradients (11 atoms, 135 k-points): 33 s on 4 vCPUs (Intel Xeon).", "r²SCAN+rVV10 single point (11 atoms, 135 k-points): 47 s on 4 vCPUs (Intel Xeon).", "Together these used 5.3 vCPU-minutes."]}}